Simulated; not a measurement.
{"step": "Mo((CH3)3CN)* → Mo* + (CH3)3CN*", "face": "tetragonal MoSi₂(110)", "about": "Part of a network of reactions for the thermal atomic layer deposition of MoSi2 on itself. The slab was cut from the crystal at rev-vdW-DF2's lattice (a = 3.215, c = 7.867 Å), and is 6.8 Å thick, with its lowest 50% of atoms held and Mo and Si outermost. In rev-vdW-DF2 its surface energy is 8% above that of the lowest face that was tried, (112), at chemical potentials midway between those of the film's equilibria with its two neighbouring solids. In rev-vdW-DF2's tests of this slab with Cl, CO and an adatom, a finer k-mesh than the energies' moved an energy of adsorption by up to 0.005 eV (0.2%), a wider cell (where the site was the same) by 0.007 eV (0.3%), and more held layers by 0.04 eV (2.1%), where the percentages are of those energies' mean size. The film is taken to be this form of the crystal, though it may grow in another, or be amorphous.", "method": "Plane-wave PAW DFT in our DFT code. rev-vdW-DF2 made the structures and vibrations, from starts that learned potentials proposed, and r²SCAN+rVV10, optB88-vdW and RPBE are single points on those structures. optB88-vdW is close kin to rev-vdW-DF2, so their agreement shows little, and RPBE has no dispersion, so it binds large fragments too weakly. A star marks what is adsorbed. Each fragment is alone in its cell on a clean face, where a film that grows is crowded and rough. Energies are electronic, with no zero-point energy unless they say so. The slab is Mo28Si56, with its lowest 42 atoms held, in a cell of 1.25 nm² by 25 Å, with a dipole correction. Its k-mesh is 2×2 shifted for structures and 3×3 for energies, which are extrapolated from a Gaussian smearing of 0.2 eV. Each energy had a search for lower electronic states. rev-vdW-DF2's also tested for a magnet, and the other methods have spin only where it found one. Wavenumbers are with the slab held still, so by the reduced mass the stretch of a bond to one of its atoms is too low, by up to about half where that atom is much the lighter. Reactants and products are each at their lowest found, and apart, from runs that aren't among those timed here. Atoms count as bonded within 1.22 times the sum of their covalent radii plus 0.1 Å, and hollows of different stacking aren't told apart.", "search": "The learned potential PET-MAD began 18 scans and 40 guesses with the bonds half made, and refined the lowest, which it also tried at 24 other places. Another learned potential climbed from 32 copies of the lowest tops. DFT tried 3 of the lowest paths, and a lower one may exist. Moves between sites and conformers are taken to be faster than the step. One calculator jumped between all these structures, which is the likely cause of any warning on its trajectory's energy.", "known_errors": ["Against 15 barriers of small molecules on Ru, Rh, Ir and NiAl, derived from measurements (three are those of functionals that match molecular beams, one of them RPBE), the mean absolute error was 0.41 eV (46% of the mean size) in rev-vdW-DF2, 0.50 (55%) in r²SCAN+rVV10, 0.35 (39%) in optB88-vdW and 0.16 (18%) in RPBE. On average rev-vdW-DF2 put the 7 from the gas 0.56 eV (77%) too low, the 5 splittings on the surface 0.29 eV (31%) too low and the 3 recombinations 0.28 eV (22%) too high. In rev-vdW-DF2, 29 differences between them of over 0.2 eV (0.87 on average) were 58% off, and 86% had the right sign. So rev-vdW-DF2 missed our pass mark (0.2 eV and 25%, with differences under 50% off and 85% right in sign). RPBE met it. Trends between faces are barely tested. No measured case had a halogen, a precursor or a large ligand, or was on Mo or a silicide.", "In all 26 whole reactions that were checked against tabulated enthalpies (of metal halides, carbonyls and RuO₄), all four methods put the way from the gaseous precursor to the film too far uphill, by a mean 1.6 to 1.9 eV a molecule (47% to 57% of the mean size). Their spread doesn't show this error, and how it's shared among the steps is unknown.", "A random 162 steps were searched again on PET-MAD alone, about three times as hard and from another seed. In rev-vdW-DF2 its top was over 0.1 eV lower (about 14% of a typical barrier) in 24, and that much higher in 11. Only 10 of the lower ones were converged saddles that lead to the products, and those were at most 0.5 eV lower.", "As a test of the program alone, VASP made r²SCAN+rVV10 single points on the same structures for 1099 steps of smaller fragments without spin. Its barriers differed from our DFT code's by a mean 0.004 eV (0.6% of their mean size), and by at most 0.03."], "outcome": "The top is a saddle that was converged on DFT's forces, with a negative curvature along its mode. DFT relaxations from its two sides gave the structures before and after it. Those could stop at 0.05 eV/Å, so either may be a shelf and no true minimum. The saddle's mode hardly changes the reacting Mo–C distance, so it's mainly another motion, such as a turn, a slide or an approach to the slab.", "top_above_the_reactants_eV": {"rev-vdW-DF2": 0.34, "r²SCAN+rVV10": 0.35, "optB88-vdW": 0.31, "RPBE": 0.59, "range": "0.28 eV, 70% of their mean size (0.04 eV without RPBE)"}, "reaction_energy_eV": {"rev-vdW-DF2": -0.18, "r²SCAN+rVV10": -0.2, "optB88-vdW": -0.21, "RPBE": 0.03, "range": "0.24 eV, 155% of their mean size (0.03 eV without RPBE)", "signs": "too near zero to tell"}, "rates": {"about": "By transition-state theory, at kT/h over the highest in free energy of the top and the two sides, with no tunnelling, diffusion or count of equivalent paths. Where two fragments meet, a constant is per site, and is to be multiplied by both coverages. The adsorbate's atoms vibrate harmonically on a rigid slab, with imaginary modes and those under 50 cm⁻¹ raised to that, which understates the entropy of what is loosely bound.", "°C": [200, 300, 400], "forward": {"rev-vdW-DF2_zero_point_change_to_the_top_eV": 0.0, "rev-vdW-DF2_prefactor_over_the_top_at_300_°C_per_s": "8.0e+11", "log10_rate_constant_per_s": {"rev-vdW-DF2": [8.3, 8.9, 9.3], "r²SCAN+rVV10": [8.1, 8.8, 9.2], "optB88-vdW": [8.6, 9.1, 9.5], "RPBE": [5.6, 6.7, 7.4], "range": [3.0, 2.4, 2.1], "range_without_RPBE": [0.5, 0.3, 0.3]}}, "backward": {"rev-vdW-DF2_zero_point_change_to_the_top_eV": -0.01, "rev-vdW-DF2_prefactor_over_the_top_at_300_°C_per_s": "1.3e+12", "log10_rate_constant_per_s": {"rev-vdW-DF2": [6.7, 7.7, 8.3], "r²SCAN+rVV10": [6.4, 7.4, 8.1], "optB88-vdW": [6.7, 7.6, 8.3], "RPBE": [6.2, 7.3, 8.0], "range": [0.5, 0.4, 0.3], "range_without_RPBE": [0.3, 0.3, 0.2]}}}, "in_rev-vdW-DF2": {"apart": {"Mo((CH3)3CN)*": "Mo to 2 Mo and 2 Si; N to 1 Mo", "Mo*": "Mo to 2 Mo and 2 Si", "(CH3)3CN*": "N to 1 Mo and 2 Si"}, "along_the_path": {"before": {"eV_against_the_top_on_the_structures_mesh": -0.28, "parting_Mo1–C2_Å": 2.68, "bonded": "Mo to 1 Mo and 2 Si; N to 1 Mo and 2 Si"}, "top": {"eV_against_the_top_on_the_structures_mesh": 0.0, "parting_Mo1–C2_Å": 3.13, "bonded": "Mo to 1 Mo and 3 Si; N to 1 Mo and 2 Si"}, "after": {"eV_against_the_top_on_the_structures_mesh": -0.13, "parting_Mo1–C2_Å": 3.11, "bonded": "Mo to 1 Mo and 2 Si; N to 1 Mo and 2 Si"}}, "at_the_top": {"bonds_to_the_slab_Å": {"Mo1–Mo(s)": [2.32], "Mo1–Si(s)": [2.35, 2.66, 2.84], "N15–Si(s)": [1.87, 1.89], "N15–Mo(s)": [2.21]}, "own_bonds_Å": {"C2–C6": 1.54, "C6–C7": 1.53, "C6–C11": 1.53, "C6–N15": 1.49}, "bader_charge_e": -1.35, "bader_charges_e": {"Mo1": 0.05, "C2": -0.01, "C6": 0.35, "C7": 0.01, "C11": 0.01, "N15": -1.7}, "work_function_eV": {"clean": 4.45, "with_it": 3.76}, "d_band_centre_of_the_bonded_atoms_when_clean_eV": -0.11, "moment_of_the_cell_μB": 0.56, "largest_move_of_a_slab_atom_Å": 0.35, "wavenumbers_cm-1": "11i 60 79 94 141 226 233 236 239 243 291 292 367 378 487 517 579 765 884 908 917 936 1002 1015 1154 1190 1212 1311 1344 1366 1406 1414 1422 1430 1439 1450 2817 2918 2923 2927 2989 2991 2996 3002 3008", "structure_Å": "Mo1 0.00 0.00 1.69; C2 -0.06 -2.71 3.25; H3 -0.90 -2.09 2.89; H4 -0.07 -2.69 4.35; H5 0.91 -2.29 2.90; C6 -0.22 -4.16 2.74; C7 -1.56 -4.71 3.23; H8 -1.60 -4.69 4.33; H9 -2.40 -4.11 2.85; H10 -1.70 -5.75 2.89; C11 0.93 -5.01 3.28; H12 0.83 -6.05 2.93; H13 0.92 -5.01 4.38; H14 1.91 -4.63 2.94; N15 -0.19 -4.19 1.25; Si(s) -2.22 -0.88 0.15; Si(s) 2.08 0.64 0.16; Si(s) -0.55 1.38 -0.13; Mo(s) 0.40 -1.34 -0.17; Si(s) 1.26 -3.81 0.09; Si(s) -1.33 -3.32 0.05; Mo(s) -0.49 -5.93 -0.09"}}, "run_times": ["a search for a fragment's poses with the learned potential PET-MAD (99 atoms): 667 s on 16 vCPUs (Intel Xeon).", "a search for a step's saddles with the learned potential PET-MAD (99 atoms): 1,363 s on 16 vCPUs (AMD EPYC).", "rev-vdW-DF2 search for a saddle and its ends in our DFT code, with the learned potential PET-MAD choosing the steps, 2 runs (99 atoms): 1,283 to 1,847 s each on 16 vCPUs (AMD EPYC, Intel Xeon).", "rev-vdW-DF2 relaxation of a slab in our DFT code (84 atoms): 23 s on 16 vCPUs (AMD EPYC).", "rev-vdW-DF2 single point on a slab in our DFT code, with a search for lower electronic states, 3 runs (84 to 99 atoms): 23 to 1,334 s each on 16 vCPUs (AMD EPYC, Intel Xeon).", "r²SCAN+rVV10 single point on a slab in our DFT code, with a search for lower electronic states, 2 runs (84 to 99 atoms): 89 to 516 s each on 16 vCPUs (AMD EPYC, Intel Xeon).", "optB88-vdW single point on a slab in our DFT code, with a search for lower electronic states, 2 runs (84 to 99 atoms): 34 to 571 s each on 16 vCPUs (AMD EPYC).", "RPBE single point on a slab in our DFT code, with a search for lower electronic states, 2 runs (84 to 99 atoms): 37 to 143 s each on 16 vCPUs (AMD EPYC).", "searches for saddles and their ends with a learned potential, and not DFT (99 atoms): 21 s on one shared H100.", "rev-vdW-DF2 force constants of an adsorbate by finite differences in our DFT code, 3 runs (99 atoms): 589 to 960 s each on 16 vCPUs (AMD EPYC)."]}